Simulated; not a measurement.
{"formula": "BaZnGe", "space_group": "P-6m2", "property": "plasma frequency and Fermi velocity", "method": {"name": "r²SCAN", "program": "The DFT code and BoltzTraP2 26.3.1", "known_error": "In our tests on 28 metals, its plasma frequencies missed the measured ones by 13% in the median and were mostly too high, most of all in the magnets Fe and FeSn, at 1.7 and 2.6 times the measured."}, "notes": ["BoltzTraP2 interpolated the bands from 480 irreducible k-points. The sums over the Fermi surface are at 300 K, without spin–orbit coupling. The plasma frequency is Drude's, unscreened. All electrons are taken to have one mean free path λ, which isn't calculated. Correlations that make electrons heavier are left out."], "caution": "Some of these results are doubtful; see the notes after them.", "values": {"plasma_frequency_eV": 1.22, "rms_fermi_velocity_1e5_m_per_s": 2.43, "resistivity_times_mean_free_path_1e-16_ohm_m2": 122, "lowest_plasma_frequency_eV": 0.67, "highest_plasma_frequency_eV": 1.41, "resistivity_times_mean_free_path_along_best_axis_1e-16_ohm_m2": 100, "resistivity_times_mean_free_path_along_worst_axis_1e-16_ohm_m2": 219}, "structure": {"cell": {"a": 4.4, "c": 4.919}, "sites": [["Ba", "1a", 0, 0, 0], ["Zn", "1d", "1/3", "2/3", 0.5], ["Ge", "1f", "2/3", "1/3", 0.5]], "relaxed_in": "r²SCAN", "starting_structure": "a calculated one from the Alexandria database"}, "ground_state": {"method": "r²SCAN", "program": "dft", "energy_above_hull_meV_per_atom": 5, "magnetic_order": "none"}, "notes_on_the_results": {"notes": ["The plasma frequency is 1.41 eV in the ab plane and 0.67 along c, with a root mean square of 1.22. On their own k-mesh, these sums have 0.26 states per eV and atom at the Fermi level.", "The resistivity times λ is 100 × 10⁻¹⁶ Ω m² in the ab plane and 219 along c, with a harmonic mean of 122.", "In this method it has few carriers, whose number rests on a slight overlap of the bands, so these figures are only rough.", "The remaining notes are on the crystal's structure and ground state.", "The crystal lies 5 meV per atom above another structure of this formula, a measured one (COD 1527801) in space group P6_3/mmc."]}, "run_times": {"this_property": ["r²SCAN single point with band energies, 5 runs (3 atoms, 648 k-points): from 10 s (bands at 320 k-points) to 16 s (bands at 480 k-points) on 4 vCPUs (AMD EPYC), summing to 63 s.", "BoltzTraP2, band interpolation and Boltzmann transport, 3 runs (3 atoms, 3 bands): from 5 s (216 irreducible k-points) to 7 s (96 irreducible k-points) on 4 vCPUs (AMD EPYC), summing to 18 s.", "Together these used 5.4 vCPU-minutes."]}}